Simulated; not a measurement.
{"formula": "YMg2Au2Ga2", "space_group": "R-3m", "property": "optical response and colour of a metal", "method": {"name": "r²SCAN", "program": "dft", "known_error": "In our tests on 21 metals, its reflectance near 633 nm missed the measured one by 4 percentage points in the median, but by 19 to 28 in copper, TiN and AuAl₂, and in an earlier test by 38 in VN."}, "notes": ["The spectrum is that of independent particles, without local fields or spin–orbit coupling. The free electrons' damping isn't calculated, but taken as 0.1 eV. The transitions between bands are smeared by 0.1 eV, and their lifetimes, which would smooth peaks and dips, are left out.", "A reflectance is a flat surface's at normal incidence, and the colour is that of its mirror reflection in daylight. They and ε are means over polarisations. The film is free-standing and has that mean ε, and the sunlight is AM1.5G. The sphere is far smaller than the wavelength, and a value for a range is a mean over photon energy. The dip is the lowest clear local minimum from 390 to 750 nm, and its place is only rough.", "r²SCAN puts the filled d bands of Au too high, so any transitions from them begin too low, in a true metal by some tenths of an eV.", "The lowest plasmon is taken as the first energy at which ε₁ rises through zero with an ε₂ under 2, or under 5 if that zero is sharp. The strongest peak of energy loss can lie far higher. Over 8 eV ε₁ often grazes zero, so the plasmon can be many eV wide, and another zero could have counted. Its energy hasn't been tested against measurement."], "structure": {"cell": {"a": 4.431, "c": 24.609}, "sites": [["Y", "3a", 0, 0, 0], ["Mg", "6c", 0, 0, 0.1338], ["Au", "6c", 0, 0, 0.2489], ["Ga", "6c", 0, 0, 0.4041]], "relaxed_in": "r²SCAN", "starting_structure": "a calculated one from the Alexandria database"}, "values": {"unscreened_plasma_energy_of_free_electrons_eV": 5.27, "least_unscreened_plasma_energy_over_polarisations_eV": 5.03, "polarisation_of_plasmon_and_onset": "none, as they are those of the mean ε", "lowest_plasmon_eV": 12.87, "interband_onset_eV": null, "reflectance_percent": {"450 nm": 42, "550 nm": 41, "633 nm": 41, "650 nm": 45}, "permittivity_at_633_nm": {"ε1": -0.71, "ε2": 8.1}, "dip_in_reflectance": {"wavelength_nm": 610, "reflectance_percent": 38}, "interband_ε2": {"0.5 eV": 70, "0.75 eV": 37, "1 eV": 24, "1.25 eV": 16, "1.5 eV": 9.0, "2 eV": 8.1, "3 eV": 11, "5 eV": 7.5}, "plasmonic_quality_−ε1/ε2_at_633_nm": 0.09, "colour_CIELAB": {"L*": 70, "a*": 0, "b*": -1, "C*": 2}, "sunlight_absorbed_by_an_opaque_piece_percent": 40, "daylight_through_a_10_nm_film_percent": 41, "width_of_hyperbolic_range_eV": 0.0, "absorption_of_a_small_sphere_in_water_um2_per_um3": {"400 to 700 nm": 22, "700 to 1350 nm": 7.5}, "mean_interband_ε2_from_800_to_2500_nm": 28}, "ground_state": {"method": "r²SCAN", "program": "dft", "energy_above_hull_meV_per_atom": 63, "magnetic_order": "none"}, "notes_on_the_results": {"notes": ["The free electrons' plasma energy is 5.27 eV (5.4 across c and 5.0 along c). The mean ε₁ first rises through zero at 2.00 eV, but with an ε₂ of 8.5 that is too damped to count as a plasmon. The lowest zero that is sharp, or has little loss, is the plasmon at 12.87 eV.", "Up to 8 eV, the mean ε₂ of the transitions between bands has a local peak of 12 at 4.0 eV. It is already over 1 at 0.3 eV, the lowest energy that is looked at, so no onset is given. A clear window, in which it stays under 1 just above the plasmon, is looked for only where the plasmon lies under 5 eV.", "At 633 nm, by axis, ε is −1.2 + 6.6i across c and 0.19 + 11i along c. Depending on the polarisation, it reflects 40% across c and 43% along c, a contrast of 4 points by the unrounded values.", "Between 0.5 and 5 eV, a small sphere of it in water absorbs with its most prominent peak at 1.87 eV, where its cross-section for each volume is 27 μm² per μm³ and ε is −3.4 + 6.4i for the polarisation that absorbs most. By 5 eV that cross-section has risen further, to 69. The sphere's plasmon needs ε₁ near −3.5 and a small ε₂.", "From 2.07 eV to 2.65 eV, ε₁ is negative for one polarisation and positive for another, and that is the widest of several such stretches. But to count as hyperbolic it has to be larger in size than ε₂ in both, and no such range is 0.05 eV wide. Within that stretch it comes nearest at 2.28 eV, where ε is 2.8 + 10i across c and −1.8 + 11i along c."]}, "run_times": {"this_property": ["r²SCAN single point with independent-particle optics (7 atoms, 500 k-points, 95 bands, k·p interpolation between the k-points): 59 s on 4 vCPUs (AMD EPYC)."]}}